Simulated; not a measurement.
{"formula": "SbOF", "space_group": "Pnma", "property": "electric field gradients and quadrupole couplings", "method": {"name": "r²SCAN+rVV10", "program": "dft", "known_error": "In our tests on 74 crystals, 83 quadrupole couplings of various elements lay typically 10% from the measured ones, and within 25% four times in five, though small ones can be far off."}, "notes": ["The gradients are for atoms at rest. Vzz is the tensor's principal value of largest size. A coupling is the size of eQVzz/h, for the isotope's tabulated quadrupole moment Q (Stone, IAEA, INDC(NDS)-0833, 2021).", "Spin–orbit coupling is left out, which can move the gradients at and beside Sb. In our tests it moved some heavy elements' by next to nothing, and Bi's in Bi₂Se₃ by over half.", "The remaining notes are on the crystal's structure and ground state.", "A crystal with this formula and space group has been made, but this one began from another, predicted structure, and needn't have the same arrangement of atoms.", "The gap in r²SCAN+rVV10 is typically 20 to 30% too narrow, by our tests."], "values": {"sites": {"Sb": {"Vzz_1e21_V_per_m2": -39.7, "asymmetry": 0.3, "Vzz_axis": "at 13° to its shortest bond (to O)", "isotope": "121Sb", "quadrupole_coupling_size_MHz": 521, "highest_NQR_line_MHz": 154}, "O": {"Vzz_1e21_V_per_m2": -7.43, "asymmetry": 0.61, "isotope": "17O", "quadrupole_coupling_size_MHz": 4.6, "highest_NQR_line_MHz": 1.3}, "F": {"Vzz_1e21_V_per_m2": -6.67, "asymmetry": 0.65}}}, "structure": {"cell": {"a": 12.062, "b": 3.518, "c": 4.068}, "sites": [["Sb", "4c", 0.1474, 0.25, 0.2116], ["O", "4c", 0.251, 0.25, 0.595], ["F", "4c", 0.4125, 0.25, 1.0154]], "relaxed_in": "r²SCAN+rVV10", "starting_structure": "a calculated one from the Materials Project"}, "ground_state": {"method": "r²SCAN+rVV10", "program": "dft", "energy_above_hull_meV_per_atom": 57, "magnetic_order": "none"}, "notes_on_the_results": {"notes": ["By Löwdin's projections, Sb's p orbital along the axis of Vzz holds 0.76 electrons, and the two across it 0.48 each on average. These counts move charge from anions to cations, so they compare only between sites with like neighbours, and to about 0.03 electron. In our tests such counts followed large changes of a gradient, but not always those of about 10%.", "The remaining notes are on the crystal's structure and ground state.", "The crystal lies 57 meV per atom above another structure of this formula, a measured one (COD 1528321) in space group Pnma too, whose strongest bonds, judged by their lengths, form chains."]}, "run_times": {"this_property": ["r²SCAN+rVV10 single point with electric field gradients (12 atoms, 224 k-points): 17 s on 4 vCPUs (AMD EPYC).", "r²SCAN+rVV10 single point (12 atoms, 224 k-points): 21 s on 4 vCPUs (AMD EPYC).", "Together these used 2.5 vCPU-minutes."]}}